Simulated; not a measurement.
{"formula": "PtP2S6", "space_group": "C2", "property": "point defect", "of": {"defect": "Br on S's site", "site": ["S", "4c", 0.2398, -0.0002, 0.7568]}, "method": {"name": "r²SCAN+rVV10 supercell at one k-point, searched from several starting structures in PBEsol, corrected for its size, and set against HSE06's band edges", "program": "VASP 6.6.1, with our DFT code for the band edges and the permittivity, our DFT code for the search for higher spins, and pydefect 0.10.1 for the correction"}, "notes": ["Charges from +3 to −1 were calculated, in a supercell of 54 atoms whose images lie 10.0 Å apart. There, at one mean-value k-point, away from Γ, VASP relaxed 18 defect structures with PBEsol, and then, with r²SCAN+rVV10, the best at each charge that the defect held. A relaxation stops, often at its first step in the second functional, once it is predicted to gain under 4 meV more in the first or 8 meV in the second, and that gain is counted. One that runs out of steps may have up to 50 meV left. The size correction (after Kumagai and Oba) uses a static permittivity of 5.3 to 11.5 by axis. Of three sites it is on the one that is lowest at a charge of +1, by 0.04 and 0.06 eV in PBEsol. Its other charges were started only there, and on another site its levels may differ.", "Br₂ is taken as no richer than at 1000 K and 1 bar, and all else is at 0 K.", "The remaining notes are on the crystal's structure and ground state.", "The gap in r²SCAN+rVV10 is typically 20 to 30% too narrow, by our tests."], "caution": "Some of these results are doubtful; see the notes after them.", "values": {"host_band_gap_eV": 1.91, "stable_charges": [1, 0, -1], "transition_levels": [{"charges": "+1/0", "above_valence_band_eV": 0.96, "below_conduction_band_eV": 0.96}, {"charges": "0/-1", "above_valence_band_eV": 1.77, "below_conduction_band_eV": 0.14}], "formation_energy_with_fermi_level_at_valence_band_top_eV": {"+1": 0.68, "0": 1.64, "-1": 3.41}, "formation_energy_with_fermi_level_in_mid_gap_eV": 1.64, "growth_for_these_energies": {"favours_the_defect": "most", "chemical_potentials_from_elements_at_0_K_eV": {"Br": -1.08, "S": -0.06}, "in_equilibrium_with": ["the phases into which the crystal would decompose, in its place", "Br₂ gas at 1000 K and 1 bar", "solid PtP₂ from the Materials Project", "solid P₄S₁₀ from the Materials Project", "solid PtS₂ from the Materials Project"]}, "unpaired_electrons": {"+1": 0, "0": 1, "-1": 0}, "capture_of_a_carrier": {"charge_before": 0, "captures": "hole", "zero_phonon_line_eV": 0.96, "relaxation_energy_eV": null, "mean_phonon_energy_meV": null, "huang_rhys_factor": null, "classical_barrier_to_nonradiative_capture_eV": null, "emission_peak_if_radiative_eV": null, "emission_width_at_300_K_eV": null}}, "structure": {"cell": {"a": 5.784, "b": 10.016, "c": 6.705, "beta": 106.22}, "sites": [["Pt", "2a", 0, 0, 0], ["P", "4c", 0.0548, 0.6667, 0.1679], ["S", "4c", 0.2378, 0.8411, 0.2447], ["S", "4c", 0.2372, 0.1596, 0.2427], ["S", "4c", 0.2398, -0.0002, 0.7568]], "relaxed_in": "r²SCAN+rVV10", "starting_structure": "a calculated one from the Alexandria database"}, "ground_state": {"method": "r²SCAN+rVV10", "program": "our DFT code", "energy_above_hull_meV_per_atom": 8, "magnetic_order": "none"}, "notes_on_the_results": {"notes": ["Aligned by the mean electrostatic potential, HSE06's valence-band top lies 0.40 eV below r²SCAN+rVV10's, and its conduction-band bottom 0.24 eV above r²SCAN+rVV10's, whose gap is 1.27 eV with the supercell's settings. These values leave out spin–orbit coupling, which narrows the ground state's gap by 0.06 eV. Unless it is said below, a deep level stays put while those edges move, so its depth changes by that edge's shift.", "At a charge of +1, it has 1 P at 2.28 Å and 1 Pt at 2.65 Å, where S had 1 P at 2.03 Å and 1 Pt at 2.42 Å. At a charge of 0, with one unpaired electron and 73% of the atoms' spin on one Pt and one S, it has 1 P at 2.18 Å, where S had 1 P at 2.03 Å and 1 Pt at 2.42 Å (of which 1 Pt is now 3.09 Å away), and lies 0.5 Å off the site. At a charge of −1, it has 1 P at 2.17 Å, where S had 1 P at 2.03 Å and 1 Pt at 2.42 Å (of which 1 Pt is now 3.28 Å away), and lies 0.4 Å off the site.", "These energies put the crystal 8 meV per atom above its competing phases of other formulas, which is within the functional's error, so it is taken as level with them, which narrows the chemical potentials' range or fixes them.", "Where a closed shell's last filled and first empty orbitals lay close in energy and were at least partly localised, our DFT code relaxed it in r²SCAN+rVV10 both without spin and as a triplet. For the charge of −1, where they lay 0.29 eV apart, the triplet puts an electron into the conduction band, and so isn't counted as a state of the defect; its total energy is 0.17 eV higher than the closed shell's. No state with opposed spins and no net moment was sought.", "At a charge of 0 the defect can capture a hole from the valence-band top, which frees 0.96 eV. The energy that the atoms then give to phonons is uncertain, since before they move the captured carrier may lie partly in a band, so it isn't given, and nor is what follows from it. Any error in HSE06's gap passes into these energies.", "The level (0/−1) lies inside r²SCAN's own conduction band, and would leave the gap if it moved with that edge to HSE06's. Only the nearest neighbours are listed, so longer bonds may be left out."], "on_the_method": {"known_error": "Twenty donors' levels were 0.15 eV from measured ones on average, but the seven deeper than 0.1 eV were 0.4 off and the worst 1.4; formation energies were 0.5 eV off for Schottky and Frenkel pairs, nearly all in halides, and a like calculation of neutral oxygen vacancies was 0.8 eV off."}}, "run_times": {"this_property": ["Our DFT code, r²SCAN single point, 2 runs (9 atoms): 7 s (48 k-points) and 19 s (192 k-points) on 4 vCPUs (AMD EPYC).", "Our DFT code, r²SCAN single point with band energies, 3 runs (9 atoms, 48 k-points): from 9 s (bands at 10 k-points) to 23 s (bands at 120 k-points) on 4 vCPUs (AMD EPYC), summing to 44 s.", "Our DFT code, HSE06 single point with band energies (9 atoms, 100 k-points, bands at 8 k-points): 1.9 min on 16 vCPUs (Intel Xeon).", "Our DFT code, r²SCAN single point with band energies (9 atoms, 100 k-points, bands at 4 k-points): 11 s on 4 vCPUs (Intel Xeon).", "Our DFT code, r²SCAN DFPT Γ-point phonons, permittivity and Born charges with their ground state (9 atoms, 108 k-points, further k-points of its own for the field's response): 54 s on 16 vCPUs (Intel Xeon).", "pydefect, finite-size charge corrections, 20 runs: 2 to 4 s each on 4 vCPUs, summing to 57 s.", "Our DFT code, r²SCAN+rVV10 relaxation of a supercell's atoms, to compare its spins, 2 runs (54 atoms, 1 k-point): 3.4 min (9 steps) and 4.4 min (spin-polarised, 6 steps) on 4 vCPUs (Intel Xeon).", "Its runs, timed or not, include those on the perfect crystal, and any on an element, but not those behind its hull of competing phases."]}}